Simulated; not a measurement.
{"formula": "C24H12B2N4S4", "space_group": "P-1", "property": "relaxed structure and formation energy", "method": {"name": "r²SCAN+rVV10", "program": "dft", "known_error": "On molecular and organic crystals with hydrogen in our tests, none with a Hubbard U, it put 14 formation energies 0.1 eV per atom below their measured enthalpies, and made volumes 5% too small, on average. Its competing phases and elements may have used any of our builds. Put on one zero, their energies agreed within 0.13 meV per atom in nine of ten, but about one magnetic run in fifty ended in another state."}, "notes": ["The hull is built from a list of measured and predicted phases of these elements, in the same method. Most of those were relaxed by a learned potential and then loosely by DFT, which in a few left the potential's cell as it was.", "The formation energy leaves out zero-point energy, which matters with so much hydrogen.", "The cohesive energy is relative to free atoms, and not to free molecules.", "An organic compound can lie far above the hull and still keep, since its bonds change only over high barriers.", "The groups are judged by their atoms' distances, and leave out bonds to metals.", "A label such as C1 counts that element's sites, in the structure's order.", "Our list of phases has no other structure of this formula, so none was compared."], "caution": "Some of these results are doubtful; see the notes after them.", "structure": {"cell": {"a": 7.754, "b": 7.713, "c": 9.538, "alpha": 74.34, "beta": 87.52, "gamma": 84.18}, "sites": [["C", "2i", 0.028, 0.1257, 0.1548], ["C", "2i", 0.0671, 0.9402, 0.2021], ["C", "2i", 0.0634, 0.1759, 0.7837], ["C", "2i", 0.1025, 0.3288, 0.4215], ["C", "2i", 0.1425, 0.8042, 0.8799], ["C", "2i", 0.2336, 0.1081, 0.8169], ["C", "2i", 0.2731, 0.9212, 0.8665], ["C", "2i", 0.2854, 0.3231, 0.4156], ["C", "2i", 0.3189, 0.9924, 0.511], ["C", "2i", 0.3567, 0.4905, 0.3617], ["C", "2i", 0.3917, 0.1621, 0.4578], ["C", "2i", 0.4232, 0.8365, 0.5516], ["H", "2i", 0.0323, 0.321, 0.7472], ["H", "2i", 0.1289, 0.2164, 0.1425], ["H", "2i", 0.1999, 0.8853, 0.227], ["H", "2i", 0.1794, 0.9895, 0.5196], ["H", "2i", 0.3353, 0.1979, 0.8051], ["H", "2i", 0.3661, 0.7096, 0.5921], ["B", "2i", 0.4297, 0.5895, 0.9673], ["N", "2i", 0.0475, 0.6644, 0.5749], ["N", "2i", 0.419, 0.6253, 0.3167], ["S", "2i", 0.2054, 0.5727, 0.9424], ["S", "2i", 0.4819, 0.8202, 0.9149]], "relaxed_in": "r²SCAN+rVV10", "before_relaxation": {"source": "a measured one from the Crystallography Open Database", "space_group": "P-1", "cell": {"a": 7.803, "b": 7.855, "c": 9.867, "alpha": 73.85, "beta": 85.71, "gamma": 83.18}, "sites": [["C", "2i", 0.0199, 0.12, 0.1539], ["C", "2i", 0.0555, 0.9379, 0.201], ["C", "2i", 0.0729, 0.1733, 0.7846], ["C", "2i", 0.1027, 0.328, 0.4201], ["C", "2i", 0.1479, 0.8062, 0.8811], ["C", "2i", 0.2406, 0.1033, 0.819], ["C", "2i", 0.2777, 0.9191, 0.8682], ["C", "2i", 0.2878, 0.3207, 0.4148], ["C", "2i", 0.3201, 0.9939, 0.5096], ["C", "2i", 0.3602, 0.4877, 0.3619], ["C", "2i", 0.393, 0.1625, 0.4573], ["C", "2i", 0.421, 0.8401, 0.5501], ["H", "2i", 0.0462, 0.2986, 0.7509], ["H", "2i", 0.1093, 0.1951, 0.1452], ["H", "2i", 0.1702, 0.888, 0.2239], ["H", "2i", 0.1981, 0.9924, 0.5152], ["H", "2i", 0.329, 0.1798, 0.8093], ["H", "2i", 0.3699, 0.7314, 0.5841], ["B", "2i", 0.4303, 0.5901, 0.9678], ["N", "2i", 0.046, 0.6641, 0.5771], ["N", "2i", 0.42, 0.6192, 0.3187], ["S", "2i", 0.2076, 0.577, 0.9441], ["S", "2i", 0.4847, 0.8152, 0.9165]]}}, "values": {"formation_energy_eV_per_atom": 0.116, "energy_above_hull_meV_per_atom": 362, "cohesive_energy_eV_per_atom": 5.47, "band_gap_eV": 0.56, "gap_is_direct": false, "least_direct_gap_eV": 0.63, "density_g_per_cm3": 1.54, "volume_Å3_per_atom": 11.88, "magnetic_order": "none", "covalent_groups_of_non_metals_per_formula_unit": {"C12H8B2S4": 1, "C12H4N4": 1}, "dimensions_of_bonding": 0, "is_polar": false, "nearest_neighbours_Å": {"C–H": 1.08, "C–N": 1.16, "C–C": 1.35, "B–B": 1.67, "C–S": 1.75}, "neighbours": {"C1, C2, C3, C6, C9 and C12": "1 H at 1.08 Å and 2 C at 1.35 to 1.44 Å (C–C–C 119 to 121°)", "C4 and C10": "1 N at 1.16 Å and 1 C at 1.41 Å (N–C–C 178 to 179°)", "C5 and C7": "2 C at 1.39 to 1.40 Å (120° apart) and 1 S at 1.75 Å", "C8 and C11": "3 C at 1.39 to 1.44 Å", "H1, H2, H3, H4, H5 and H6": "1 C at 1.08 Å", "B": "1 B at 1.67 Å and 2 S at 1.79 and 1.80 Å", "N1 and N2": "1 C at 1.16 Å", "S1 and S2": "1 C at 1.75 Å and 1 B at 1.79 to 1.80 Å (C–S–B 97°)"}, "lowest_mixture_of_other_formulas": [{"formula": "C", "share_of_atoms": 0.5}, {"formula": "(NH4)2S5", "space_group": "P2_1/c", "share_of_atoms": 0.245, "formation_energy_eV_per_atom": -0.3, "structure_is_from": "the Materials Project"}, {"formula": "CH4", "space_group": "I-43m", "share_of_atoms": 0.109, "formation_energy_eV_per_atom": -0.258, "structure_is_from": "the Materials Project"}, {"formula": "BN", "space_group": "P6_3/mmc", "share_of_atoms": 0.087, "formation_energy_eV_per_atom": -1.409, "structure_is_from": "the Materials Project"}, {"formula": "(NH4)2S", "space_group": "Fm-3m", "share_of_atoms": 0.06, "formation_energy_eV_per_atom": -0.377, "structure_is_from": "OQMD"}], "energy_above_that_mixture_meV_per_atom": 362}, "measured": ["Measured at 173 K: a = 7.803 Å, b = 7.855 Å, c = 9.867 Å, α = 73.85°, β = 85.71° and γ = 83.18° (Marder et al., Journal of the Chemical Society, Dalton Transactions, 1999; COD 7702377). The relaxed volume is 5.2% smaller. In the measured cell, the relaxed fractional coordinates put every atom but H within 0.10 Å of its measured place, and every H within 0.24 Å. A measured place of H is often rough, above all where it was found with X-rays, which hardly see H and put it too near the atom that it is bonded to.", "Measured: volume 12.65 Å³/atom (173 K, diffraction).", "Measured: volume 12.53 Å³/atom (173 K, diffraction)."], "notes_on_the_results": {"notes": ["DFT reaches this structure both by itself and after a learned potential has taken the relaxation's first steps. No distortion of lower symmetry was looked for, except any that an order of spins or orbitals brings, so the crystal may be unstable against one.", "With a gap as narrow as this crystal's, r²SCAN+rVV10 can put the wrong valley lowest, as it does in Ge.", "Its volume ends 5% smaller than in the measured structure from which it began. The calculation leaves out thermal and zero-point expansion.", "The strongest bonds, judged by their lengths, form separate C₁₂H₈B₂S₄ and C₁₂H₄N₄ groups, and the shortest contact between those is H–N at 2.48 Å. Between atoms other than H it is C–N at 3.11 Å.", "The formation energy is relative to graphite, H₂ molecules, α-rhombohedral B, N₂ molecules and orthorhombic S₈.", "No moments survive from a start with parallel spins.", "The band gap is indirect, from Γ to the zone-boundary point k = (0.5, 0, 0). The least direct gap lies at Γ. Here k is in the reciprocal axes of the conventional cell.", "In our tests on crystals of molecules, so narrow a gap in r²SCAN+rVV10 was typically 25 to 40% narrower than HSE06's, which may itself be too narrow."]}, "run_times": {"relaxation_and_ground_state": ["The learned potential PET-MAD, first guess at the structure, which DFT may not use (46 atoms): 34 s on 4 vCPUs (Intel Xeon).", "r²SCAN+rVV10 single point, 2 runs (46 atoms, 18 k-points, spin-polarised): 16 to 19 s each on 16 vCPUs (Intel Xeon).", "r²SCAN+rVV10 relaxation, 5 runs (46 atoms): from 20 s (18 k-points, 7 steps) to 1.9 min (45 k-points, 13 steps) on 16 vCPUs (Intel Xeon), summing to 3.5 min.", "r²SCAN+rVV10 single point with band energies, 2 runs (46 atoms, 48 k-points): 19 s (bands at 29 k-points) and 48 s (bands at 180 k-points) on 16 vCPUs (Intel Xeon).", "Together these used 86 vCPU-minutes."]}}